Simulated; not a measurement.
{"formula": "Al2GeO5", "space_group": "Cmcm", "property": "lattice thermal conductivity", "of": {"temperature_K": 300}, "method": {"name": "the phonons' Boltzmann equation with three-phonon, four-phonon and isotope scattering, and wave-like tunnelling between branches, on forces from r²SCAN", "program": "The DFT code, phono3py 4.13 and FourPhonon 1.3, with our own scripts for the force constants", "known_error": "In our test of r²SCAN near 300 K on 44 crystals that are bonded in three dimensions, it lay typically 13% above single crystals' measured values and 50% above polycrystals', and one in ten was off by a factor of 2."}, "notes": ["The conductivity is a mean over directions, for the perfect lattice as it is at 0 K, whether or not that survives to this temperature.", "The force constants were fitted to the forces in 86 randomly displaced supercells, with Born charges found by perturbation theory with r²SCAN.", "The strongest bonds set the cubic forces' share, which says little of a loosely held atom.", "The carriers' medians are weighted by the heat that each mode carries, and that of the free path needn't be the product of the other two. These medians follow whichever modes still carry the heat, so more scattering can raise them.", "Branches are counted from the lowest at each wavevector.", "The phonons' mesh has 550 wavevectors, and a listed mode's share of the heat is that of all its equivalent wavevectors together. The modes nearest Γ also stand for the longer waves that the mesh misses, so their shares, and those of the lowest frequencies, depend on the mesh.", "Tunnelling between branches is in the conductivity, and is left out of the shares of the heat and of the medians.", "The crystal is taken as perfectly ordered, and any mixing of its elements on one kind of site, as in a solid solution, would usually lower the conductivity, and greatly if their masses differ widely.", "An element's sites are numbered in the order in which the structure lists them.", "Wavevectors q are in the reciprocal axes of the conventional cell.", "The remaining notes are on the crystal's structure and ground state.", "The gap in r²SCAN is typically 20 to 30% too narrow, by our tests."], "caution": "The crystal's structure or ground state is in some doubt; see the notes after the results.", "values": {"conductivity_W_per_m_K": 10, "conductivity_by_axis_W_per_m_K": {"a": 9.9, "b": 10, "c": 9.9}, "isotopically_pure_conductivity_W_per_m_K": 10, "conductivity_in_100_nm_grains_W_per_m_K": 6.0, "conductivity_by_axis_within_one_100_nm_grain_W_per_m_K": {"a": 6.1, "b": 5.3, "c": 6.5}, "frequency_below_which_heat_is_carried_in_100_nm_grains_cm-1": {"50%": 132, "90%": 441}, "percent_of_heat_by_the_lowest_three_branches_in_100_nm_grains": 55, "lattice_thermal_diffusivity_mm2_per_s": 3.6, "isochoric_heat_capacity_MJ_per_m3_K": 2.81, "heat_carriers": {"median_free_path_nm": 64, "median_speed_km_per_s": 4.6, "median_lifetime_ps": 11, "percent_of_heat_capacity_that_carries_half_the_heat": 0.33}, "frequency_below_which_heat_is_carried_cm-1": {"50%": 86, "90%": 316}, "percent_of_heat_by_frequency_cm-1": {"0 to 50": 26, "50 to 100": 32, "100 to 150": 17, "150 to 200": 8, "200 to 250": 4, "250 to 300": 2, "300 to 350": 2, "350 to 400": 2, "400 to 450": 1, "450 to 500": 1, "over 500": 4}, "percent_of_heat_by_branch": {"1": 23, "2": 31, "3": 19, "4": 5, "5": 4, "6": 2, "7 to 48": 15}, "modes_that_carry_the_most_heat": [{"branch": 2, "at": "q = (0, 1/5, 0)", "equivalent_wavevectors": 2, "frequency_cm-1": 33, "speed_km_per_s": 4.5, "lifetime_ps": 270, "percent_of_heat": 9.9}, {"branch": 1, "at": "q = (1/11, 0, 0)", "equivalent_wavevectors": 2, "frequency_cm-1": 39, "speed_km_per_s": 4.6, "lifetime_ps": 130, "percent_of_heat": 6.1}, {"branch": 2, "at": "q = (0, 0, 1/5)", "equivalent_wavevectors": 2, "frequency_cm-1": 42, "speed_km_per_s": 5.8, "lifetime_ps": 82, "percent_of_heat": 5.0}, {"branch": 1, "at": "q = (0, 1/5, 1/5)", "equivalent_wavevectors": 4, "frequency_cm-1": 53, "speed_km_per_s": 5.3, "lifetime_ps": 48, "percent_of_heat": 4.3}, {"branch": 3, "at": "q = (1/11, 1/5, 0)", "equivalent_wavevectors": 4, "frequency_cm-1": 97, "speed_km_per_s": 8.3, "lifetime_ps": 14, "percent_of_heat": 3.4}, {"branch": 3, "at": "q = (1/11, 0, 1/5)", "equivalent_wavevectors": 4, "frequency_cm-1": 107, "speed_km_per_s": 9.0, "lifetime_ps": 10, "percent_of_heat": 2.9}, {"branch": 2, "at": "q = (1/11, 0, 0)", "equivalent_wavevectors": 2, "frequency_cm-1": 49, "speed_km_per_s": 5.5, "lifetime_ps": 37, "percent_of_heat": 2.5}, {"branch": 3, "at": "q = (1/11, 0, 0)", "equivalent_wavevectors": 2, "frequency_cm-1": 75, "speed_km_per_s": 8.6, "lifetime_ps": 14, "percent_of_heat": 2.4}], "heat_capacity_weighted_anharmonic_linewidth_percent_of_frequency": 3.3, "cubic_forces_at_classical_thermal_displacements_percent_of_harmonic": 11, "four_phonon_percent_of_heat_carrying_phonons_scattering": 10, "tunnelling_percent_of_conductivity": 9}, "structure": {"cell": {"a": 3.58, "b": 9.339, "c": 9.429}, "sites": [["Al", "8f", 0, 0.1371, 0.0617], ["Ge", "4c", 0, 0.8165, 0.25], ["O", "4c", 0, 0.2464, 0.25], ["O", "8f", 0, 0.0497, 0.6145], ["O", "8f", 0, 0.3121, 0.5782]], "relaxed_in": "r²SCAN", "starting_structure": "a calculated one from the Alexandria database"}, "ground_state": {"method": "r²SCAN", "program": "dft", "energy_above_hull_meV_per_atom": 58, "magnetic_order": "none"}, "notes_on_the_results": {"notes": ["The conductivity would be 11% higher without four-phonon scattering, and unchanged in the relaxation-time approximation.", "Our own correction for the longest sound waves, which phono3py's mesh samples poorly, gives 17% of the conductivity.", "The grains' walls are taken to scatter every phonon. The conductivity in grains includes 0.91 W/(m K) of tunnelling, which was calculated again with the walls' scattering added to the modes' widths. The values by axis within one grain include tunnelling.", "Tunnelling isn't calculated again for the mean values without four-phonon scattering and with one isotope of each element, but is held at 0.90 W/(m K).", "By the fitted force constants, the lowest optical mode at Γ is 162 cm⁻¹, moving the atoms mostly along a, with 81% of its kinetic energy on Ge and 14% on O; and the lowest mode of the waves that double the cell, at q = (0, 0, 1/2), is 78 cm⁻¹, moving the atoms mostly along b, with 38% of its kinetic energy on Ge, 37% on O (16% on O3 and 14% on O2) and 25% on Al. A mode can be low because its atoms are heavy, so these shares needn't show which atom is held most loosely.", "A separate calculation of its harmonic spectrum, by frozen waves, found no imaginary mode at its own wavevectors.", "The remaining notes are on the crystal's structure and ground state.", "The crystal lies 58 meV per atom above another structure of this formula, one built by analogy with a form of Al₂SiO₅, in space group P-1."]}, "run_times": {"this_property": ["Drawing of randomly displaced supercells: 3 s on 4 vCPUs (AMD EPYC).", "r²SCAN single point, 52 runs: from 5 s (64 atoms, 8 k-points) to 12 s (80 atoms, 2×2×2 k-mesh) on 16 vCPUs (AMD EPYC), summing to 7.8 min.", "r²SCAN single point, 38 runs: from 14 s (48 atoms, 8 k-points) to 24 s (48 atoms, 12 k-points) on 4 vCPUs (AMD EPYC), summing to 12 min.", "r²SCAN DFPT permittivity and Born charges with their ground state (16 atoms, 80 k-points, further k-points of its own for the field's response): 10 s on 16 vCPUs (AMD EPYC).", "phono3py and FourPhonon, phonon Boltzmann transport with three-phonon scattering and randomly sampled four-phonon processes, after a fit of force constants to given forces (16 atoms, 550 three-phonon q-points): 5.4 min on 16 vCPUs (AMD EPYC).", "Together these used 4.4 vCPU-hours."]}}